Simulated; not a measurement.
{"formula": "ZnAl2GeN4", "space_group": "I-42m", "property": "point defect", "of": {"defect": "N vacancy"}, "method": {"name": "DD-RSH-CAM supercell at one k-point, with the atoms held where r²SCAN left them after a search in PBEsol, and corrected for its size", "program": "VASP 6.6.1, with our DFT code for the band gap and the permittivities, and pydefect 0.10.1 for the correction", "known_error": "Seven anion vacancies' levels were 0.2 eV from measured ones on average."}, "notes": ["Charges from +3 to −3 were calculated, in a supercell of 80 atoms whose images lie 9.8 Å apart. There, at one mean-value k-point, away from Γ, VASP relaxed 18 defect structures with PBEsol, and then, with r²SCAN, the best at each charge that the defect held. A relaxation stops, often at its first step in the second functional, once it is predicted to gain under 4 meV more in the first or 8 meV in the second, and that gain is counted. One that runs out of steps may have up to 50 meV left. The size correction (after Kumagai and Oba) uses a static permittivity of 8.8 to 9.0 by axis.", "The remaining notes are on the crystal's structure and ground state.", "The gap in r²SCAN is typically 20 to 30% too narrow, by our tests."], "caution": "Some of these results are doubtful; see the notes after them.", "values": {"host_band_gap_eV": 4.88, "stable_charges": [3, 2, 1, 0, -1], "transition_levels": [{"charges": "+3/+2", "above_valence_band_eV": 0.87, "below_conduction_band_eV": 4.01}, {"charges": "+2/+1", "above_valence_band_eV": 1.01, "below_conduction_band_eV": 3.87}, {"charges": "+1/0", "above_valence_band_eV": 4.03, "below_conduction_band_eV": 0.85}, {"charges": "0/-1", "above_valence_band_eV": 4.51, "below_conduction_band_eV": 0.37}]}, "structure": {"cell": {"a": 4.462, "c": 8.725}, "sites": [["Zn", "2a", 0, 0, 0], ["Al", "4d", 0, 0.5, 0.25], ["Ge", "2b", 0, 0, 0.5], ["N", "8i", 0.2334, 0.2334, 0.3693]], "relaxed_in": "r²SCAN", "starting_structure": "a calculated one from the Alexandria database"}, "ground_state": {"method": "r²SCAN", "program": "our DFT code", "energy_above_hull_meV_per_atom": 9, "magnetic_order": "none"}, "notes_on_the_results": {"notes": ["VASP then ran DD-RSH-CAM on six of the defect's structures and on the perfect cell, with the atoms held. Those are the states that were stable in r²SCAN or might become so, and the hybrid hasn't tested any other charge. The valence-band top is the perfect cell's highest level, moved by r²SCAN's step from its k-point to the true top, and the gap of 4.9 eV is DD-RSH-CAM's by our DFT code. DD-RSH-CAM's share of exact exchange falls from 100% at short range to 21% at long range, which is the inverse of the crystal's electronic permittivity, and is half way between at 0.3 Å.", "As the Fermi level rises through the gap, the defect's charge goes from +3 to +2, then +1, then 0, then −1. (+3/+2) lies 0.87 eV above the valence-band top and 4.01 eV below the conduction-band bottom. (+2/+1) lies 1.01 eV above the valence-band top and 3.87 eV below the conduction-band bottom. (+1/0) lies 4.03 eV above the valence-band top and 0.85 eV below the conduction-band bottom. (0/−1) lies 4.51 eV above the valence-band top and 0.37 eV below the conduction-band bottom.", "Counting from the valence-band top, the study from r²SCAN's energies, in HSE06's gap of 4.2 eV, has (+3/+2) at 0.37 eV; (+2/+1) at 0.55 eV; (+1/0) at 3.42 eV; (0/−1) at 3.95 eV. That puts (+3/+2) 3.86 eV, (+2/+1) 3.68 eV, (+1/0) 0.81 eV and (0/−1) 0.28 eV below HSE06's conduction-band bottom.", "At a charge of +3, its nearest Ge (at first 1.86 Å away) moves about 0.35 Å outwards, its 2 nearest Al (at first 1.89 Å away) move about 0.4 Å outwards, and its nearest Zn (at first 2.03 Å away) moves about 0.3 Å outwards. At a charge of +2, with one unpaired electron and 52% of the atoms' spin on one Ge and two N, its nearest Ge (at first 1.86 Å away) moves about 0.1 Å outwards, its 2 nearest Al (at first 1.89 Å away) move about 0.3 Å outwards, and its nearest Zn (at first 2.03 Å away) moves about 0.2 Å outwards. At a charge of +1, its nearest Ge (at first 1.86 Å away) moves about 0.1 Å inwards, its 2 nearest Al (at first 1.89 Å away) move about 0.15 Å outwards, and its nearest Zn (at first 2.03 Å away) moves about 0.05 Å outwards. At a charge of 0, with one unpaired electron and 30% of the atoms' spin on one Ge, its nearest Ge (at first 1.86 Å away) moves about 0.1 Å inwards, its 2 nearest Al (at first 1.89 Å away) move by under 0.05 Å on average, and its nearest Zn (at first 2.03 Å away) moves about 0.1 Å inwards. At a charge of −1, its nearest Ge (at first 1.86 Å away) moves about 0.05 Å inwards, its 2 nearest Al (at first 1.89 Å away) move about 0.1 Å inwards, and its nearest Zn (at first 2.03 Å away) moves about 0.25 Å inwards.", "At a charge of 0, DD-RSH-CAM leaves a force of 0.9 eV/Å, net of any in the perfect cell, on an atom, so that state might gain up to some tenths of an eV by relaxing.", "The charge +2 is stable by only 0.07 eV, which is within this method's error, so it may not be stable at all."]}, "run_times": {"this_property": ["Our DFT code, r²SCAN DFPT permittivity and Born charges with their ground state (8 atoms, 5×5×5 k-mesh, further k-points of its own for the field's response): 11 s on 4 vCPUs (Intel Xeon Platinum 8375C).", "Our DFT code, RPA@r²SCAN dielectric matrix at one q-point with its ground state (8 atoms, 9 k-points, 779 empty bands, 150 eV screening cutoff): 17 s on 4 vCPUs (Intel Xeon).", "Our DFT code, DD-RSH-CAM single point (8 atoms, 75 k-points): 7 s on 16 vCPUs (AMD EPYC).", "Our DFT code, r²SCAN single point (8 atoms, 5×5×5 k-mesh): 6 s on 4 vCPUs (Intel Xeon Platinum 8259CL).", "Our DFT code, HSE06 single point (8 atoms, 75 k-points): 10 s on 16 vCPUs (AMD EPYC).", "Our DFT code, r²SCAN single point with band energies (8 atoms, 245 k-points, bands at 4 k-points): 5 s on 4 vCPUs (Intel Xeon 6975P-C).", "Our DFT code, r²SCAN DFPT Γ-point phonons, permittivity and Born charges with their ground state (8 atoms, 5×5×5 k-mesh, further k-points of its own for the field's response): 36 s on 4 vCPUs (Intel Xeon Platinum 8375C).", "pydefect, finite-size charge corrections, 26 runs: 2 to 3 s each on 4 vCPUs, summing to 56 s.", "Its runs, timed or not, include those on the perfect crystal, and the semilocal search for the defect's structures."]}}